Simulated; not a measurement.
{"formula": "CoNiPd2As2", "space_group": "Ibam", "property": "Bader charges", "method": {"name": "r²SCAN, with Bader's analysis of the density", "program": "our DFT code", "known_error": "In our tests on over 100 crystals, our DFT code's and VASP's mean charges of an element differed by 0.01 e in the median, and by about 0.3 e at most, in perchlorates, where our DFT code's match a calculation with all the electrons."}, "notes": ["A Bader charge is not an oxidation state: in a salt it's usually smaller, and in an alloy it also counts how the atoms share the space.", "Our own script averages the atoms' charges, and gives any maximum of the density on a bond between two like atoms of a non-metal or metalloid to those atoms.", "Electrons between the atoms, as in an electride, count as an atom's unless the density has a maximum there.", "The remaining notes are on the crystal's structure and ground state.", "r²SCAN puts the magnetic metals Cr, Fe and Co too low in energy beside many of their compounds, so one that has been made can seem unstable, most of all where that element is among its competing phases."], "structure": {"cell": {"a": 5.247, "b": 12.009, "c": 5.291}, "sites": [["Co", "4a", 0, 0, 0.25], ["Ni", "4b", 0.5, 0, 0.25], ["Pd", "8j", 0.245, 0.3209, 0], ["As", "8j", 0.2408, 0.1171, 0]], "relaxed_in": "r²SCAN", "starting_structure": "a calculated one from the Alexandria database"}, "values": {"mean_charges_e": {"Co": 0.14, "Ni": 0.12, "Pd": -0.02, "As": -0.12}, "mean_basin_volumes_Å3": {"Co": 10.3, "Ni": 10.5, "Pd": 16.4, "As": 14.9}}, "ground_state": {"method": "r²SCAN", "program": "our DFT code", "energy_above_hull_meV_per_atom": 20, "magnetic_order": "none"}, "run_times": {"this_property": ["Our DFT code, r²SCAN single point with Bader charges (12 atoms, 512 k-points): 81 s on 4 vCPUs (Intel Xeon)."]}}